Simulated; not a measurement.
{"formula": "AuGaTe", "space_group": "P2_1/c", "property": "effective masses", "method": {"name": "r²SCAN+rVV10 without spin–orbit coupling or phonons, as the bare bands' conductivity masses, averaged over each edge's carriers at 300 K", "program": "The DFT code and BoltzTraP2 26.3.1"}, "notes": ["A carrier's mass is the harmonic mean over directions.", "The distance to the next band is the least at one k-point, among the states within 0.1 eV of the edge.", "Spin–orbit coupling on its heavy atoms can change the masses markedly.", "Coordinates of k are in the reciprocal axes of the conventional cell.", "The remaining notes are on the crystal's structure and ground state.", "Without spin–orbit coupling, a narrow gap in r²SCAN+rVV10 of a compound of Sb, Te, Hg or Tl can be too wide as well as too narrow."], "caution": "Some of these results are doubtful; see the notes after them.", "values": {"electron_mass_mₑ": 0.16, "electron_masses_by_direction_mₑ": {"along b": 0.11, "at 3° from a": 0.12, "at 3° from the normal to the ab plane": 0.58}, "electron_density_of_states_mass_mₑ": 0.47, "effective_density_of_conduction_states_at_300_K_per_cm3": 8.2e+18, "conduction_bottom_at": "near k = (0.44, 0.4, −0.21)", "distance_to_the_next_conduction_band_eV": 0.24, "hole_mass_mₑ": 0.25, "hole_masses_by_direction_mₑ": {"at 12° from a": 0.11, "along b": 0.41, "at 12° from the normal to the ab plane": 1.5}, "hole_density_of_states_mass_mₑ": 0.64, "effective_density_of_valence_states_at_300_K_per_cm3": 1.3e+19, "valence_top_at": "near k = (0.33, 0, 0.25)", "distance_to_the_next_valence_band_eV": 0.85}, "structure": {"cell": {"a": 6.75, "b": 6.588, "c": 7.493, "beta": 115.87}, "sites": [["Au", "4e", 0.2329, 0.238, 0.2467], ["Ga", "4e", 0.1192, 0.6064, 0.7965], ["Te", "4e", 0.3535, 0.6201, 0.1992]], "relaxed_in": "r²SCAN+rVV10", "starting_structure": "a calculated one from the Alexandria database"}, "ground_state": {"method": "r²SCAN+rVV10", "program": "dft", "energy_above_hull_meV_per_atom": 34, "magnetic_order": "none"}, "notes_on_the_results": {"notes": ["The gap of these bands, 0.35 eV, is well under HSE06's with spin–orbit coupling, 0.58, so a light band's mass is probably too light."], "on_the_method": {"known_error": "These bands' gap is far from HSE06's, which our tests don't cover, and a light band's mass can then be off by a factor of two or more."}}, "run_times": {"this_property": ["r²SCAN+rVV10 single point with band energies, 6 runs (12 atoms, 72 k-points): from 14 s (bands at 60 k-points) to 25 s (bands at 248 k-points) on 16 vCPUs (AMD EPYC), summing to 2.1 min.", "BoltzTraP2, band interpolation and Boltzmann transport (12 atoms, 5 bands, 725 irreducible k-points): 27 s on 4 vCPUs (Intel Xeon).", "Together these used 35 vCPU-minutes."]}}